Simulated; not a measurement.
{"formula": "Sn2P2O7", "space_group": "P-1", "property": "spin–orbit splittings at the band edges", "method": {"name": "r²SCAN with spin–orbit coupling", "program": "dft", "known_error": "In our tests on 11 semiconductors with no atom heavier than tellurium, r²SCAN's split-off energies were typically 5% under the measured ones (in Carrier and Wei, arXiv:cond-mat/0403409), while its gaps are usually too narrow, and its spin splittings have had only one test against measurement (Sakano et al., arXiv:1205.3005)."}, "notes": ["The bands, and so the gap, were made self-consistent with spin–orbit coupling, with no atom moved.", "The crystal has an inversion, which with time reversal keeps every level twofold, so no band's spins are split.", "Coordinates of k are in the reciprocal axes of the conventional cell.", "The remaining notes are on the crystal's structure and ground state.", "The gap in r²SCAN is typically 20 to 30% too narrow, by our tests."], "structure": {"cell": {"a": 5.32, "b": 11.554, "c": 11.699, "alpha": 99.82, "beta": 98.19, "gamma": 97.97}, "sites": [["Sn", "2i", 0.1549, 0.341, 0.4662], ["Sn", "2i", 0.2294, 0.8631, 0.9698], ["Sn", "2i", 0.2854, 0.0053, 0.6444], ["Sn", "2i", 0.3113, 0.5584, 0.1297], ["P", "2i", 0.1824, 0.2161, 0.8473], ["P", "2i", 0.1961, 0.7642, 0.3496], ["P", "2i", 0.2974, 0.62, 0.7626], ["P", "2i", 0.303, 0.1727, 0.2395], ["O", "2i", 0.0345, 0.7678, 0.0833], ["O", "2i", 0.0937, 0.2531, 0.7226], ["O", "2i", 0.1344, 0.5979, 0.6403], ["O", "2i", 0.1349, 0.1791, 0.3353], ["O", "2i", 0.1514, 0.1249, 0.1167], ["O", "2i", 0.1534, 0.7593, 0.4752], ["O", "2i", 0.1817, 0.6939, 0.8545], ["O", "2i", 0.2295, 0.0882, 0.8171], ["O", "2i", 0.3335, 0.8847, 0.3389], ["O", "2i", 0.3196, 0.6602, 0.2996], ["O", "2i", 0.3533, 0.5035, 0.7947], ["O", "2i", 0.429, 0.3009, 0.9056], ["O", "2i", 0.4217, 0.3105, 0.2458], ["O", "2i", 0.4695, 0.8913, 0.7382]], "relaxed_in": "r²SCAN", "starting_structure": "a measured one from the Crystallography Open Database"}, "values": {"r²SCAN_gap_without_the_coupling_eV": 3.78, "r²SCAN_gap_with_the_coupling_eV": 3.76, "valence_top_at": "near k = (0.27, 0.29, −0.58)", "conduction_bottom_at": "zone-boundary point k = (−0.5, 0.5, 0.5)", "valence_spin_splitting_meV": 0, "valence_spin_splitting_coefficient_α_eV_Å": 0, "conduction_spin_splitting_meV": 0, "conduction_spin_splitting_coefficient_α_eV_Å": 0}, "ground_state": {"method": "r²SCAN", "program": "dft", "energy_above_hull_meV_per_atom": 0, "magnetic_order": "none"}, "notes_on_the_results": {"notes": ["Without the coupling, neither edge is a threefold level that lies clear of the other bands, so no split-off energy is given."]}, "run_times": {"this_property": ["r²SCAN+SOC single point with band energies (44 atoms, 16 k-points, with a search for the band edges over many further k-points): 50 s on 16 vCPUs (AMD EPYC)."]}}